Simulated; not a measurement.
{"formula": "Sc6Ga2O", "space_group": "Fm-3m", "property": "surface energy and work function", "of": {"face": "(1 0 0)", "terminations": ["Sc2Ga2, with Sc4O at 2.19 Å beneath it as cut", "Sc4O, with Sc2Ga2 at 2.19 Å beneath it as cut"]}, "method": {"name": "r²SCAN on a slab", "program": "dft", "known_error": "In our r²SCAN tests on four faces of Fe and Ni, work functions were 0.25 to 1.0 eV too low, and Fe's mean surface energy matched measurement; other magnets' are untested."}, "notes": ["The slab was started in the crystal's magnetic order, and no other was tried at the face.", "The surface stress is rough: in our test on one face of a metal, it went from 0.8 to 1.9 N/m with the mesh and the thickness.", "The slab's two sides differ, so its energy and stress are their means, and any pair of numbers is in the order of the terminations.", "The slab is bare and stoichiometric. A learned potential (PET-OMat) chose its cut and starting positions, from which r²SCAN relaxed it, with its middle held. A reconstruction may have been missed, and no other thickness was tried.", "The remaining notes are on the crystal's structure and ground state.", "r²SCAN can give a metal moments that are too large, or that the real one lacks, and can choose the wrong order."], "structure": {"cell": {"a": 8.753}, "sites": [["Sc", "24e", 0.2517, 0, 0], ["Ga", "8c", 0.25, 0.25, 0.25], ["O", "4a", 0, 0, 0]], "relaxed_in": "r²SCAN", "starting_structure": "a calculated one from the Alexandria database", "slab": {"atoms": 27, "thickness_A": 13.1, "surface_cell": {"a": 6.19, "b": 6.19, "gamma": 90.0}}}, "values": {"mean_surface_energy_J_per_m2": 1.24, "work_function_eV": [3.08, 3.36], "mean_tensile_surface_stress_averaged_over_directions_N_per_m": 1.9, "outer_atoms_move_out_from_slab_middle_A": [{"Sc": {"least": 0.03, "greatest": 0.22}, "Ga": -0.23}, {"Sc": -0.06, "O": 0.11}]}, "ground_state": {"method": "r²SCAN", "program": "dft", "energy_above_hull_meV_per_atom": 47, "magnetic_order": "ferromagnetic"}, "notes_on_the_results": {"notes": ["The cut breaks 20.9 Sc–Ga (3.09 Å), 20.9 Sc–Sc (3.07 to 3.12 Å) and 2.6 Sc–O (2.20 Å) bonds per nm², for the two new faces together."]}, "run_times": {"this_property": ["The learned potential PET-OMat, first guess at the structure, which DFT may not use (9 atoms): 11 s on 4 vCPUs (Intel Xeon).", "The learned potential PET-OMat, screening and relaxations of candidate slabs, 3 runs (at most 96 atoms): from 29 s (1 face) to 78 s (7 faces) on 16 vCPUs (AMD EPYC), summing to 2.3 min.", "r²SCAN relaxation in a fixed cell, 4 runs (spin-polarised, cell with vacuum): from 2.1 min (27 atoms, 36 k-points, 5 steps) to 4.4 min (54 atoms, 24 k-points, 6 steps) on 16 vCPUs (Intel Xeon), summing to 11 min.", "r²SCAN single point, 4 runs (spin-polarised, cell with vacuum): from 40 s to 4.9 min (both of those: 27 atoms, 81 k-points) on 16 vCPUs, summing to 13 min.", "r²SCAN single point (9 atoms, 1,323 k-points, spin-polarised): 5.5 min on 4 vCPUs (Intel Xeon Platinum 8488C).", "r²SCAN single point, 2 runs (9 atoms, spin-polarised): 69 s (1,053 k-points) and 83 s (1,215 k-points) on 4 vCPUs.", "r²SCAN single point (18 atoms, 702 k-points, spin-polarised): 89 s on 16 vCPUs (AMD EPYC).", "Together these used 8.1 vCPU-hours.", "These runs were for 4 cuts of its faces together."]}}